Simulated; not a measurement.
{"formula": "La5HgTe4", "space_group": "I4/m", "property": "plasma frequency and Fermi velocity", "method": {"name": "r²SCAN+rVV10", "program": "The DFT code and BoltzTraP2 26.3.1", "known_error": "In our tests on 28 metals, its plasma frequencies missed the measured ones by 13% in the median and were mostly too high, most of all in the magnets Fe and FeSn, at 1.7 and 2.6 times the measured."}, "notes": ["BoltzTraP2 interpolated the bands from 94 irreducible k-points. The sums over the Fermi surface are at 300 K, without spin–orbit coupling. The plasma frequency is Drude's, unscreened. All electrons are taken to have one mean free path λ, which isn't calculated. Correlations that make electrons heavier are left out."], "values": {"plasma_frequency_eV": 2.11, "rms_fermi_velocity_1e5_m_per_s": 3.44, "resistivity_times_mean_free_path_1e-16_ohm_m2": 40.9, "lowest_plasma_frequency_eV": 2.08, "highest_plasma_frequency_eV": 2.13, "resistivity_times_mean_free_path_along_best_axis_1e-16_ohm_m2": 39.9, "resistivity_times_mean_free_path_along_worst_axis_1e-16_ohm_m2": 43.2}, "structure": {"cell": {"a": 10.202, "c": 6.459}, "sites": [["La", "2a", 0, 0, 0], ["La", "8h", 0.2055, 0.4006, 0], ["Hg", "2b", 0, 0, 0.5], ["Te", "8h", 0.0968, 0.6976, 0]], "relaxed_in": "r²SCAN+rVV10", "starting_structure": "a calculated one from the Alexandria database"}, "ground_state": {"method": "r²SCAN+rVV10", "program": "dft", "energy_above_hull_meV_per_atom": 0, "magnetic_order": "none"}, "notes_on_the_results": {"notes": ["The plasma frequency is 2.13 eV in the ab plane and 2.08 along c, with a root mean square of 2.11. On their own k-mesh, these sums have 0.49 states per eV and atom at the Fermi level.", "The resistivity times λ is 39.9 × 10⁻¹⁶ Ω m² in the ab plane and 43.2 along c, with a harmonic mean of 40.9."]}, "run_times": {"this_property": ["r²SCAN+rVV10 single point with band energies, 3 runs (10 atoms, 160 k-points): from 12 s (bands at 42 k-points) to 57 s (bands at 320 k-points) on 16 vCPUs (Intel Xeon), summing to 88 s.", "BoltzTraP2, band interpolation and Boltzmann transport, 2 runs (10 atoms, 6 bands): 2 s (42 irreducible k-points) and 2 s (94 irreducible k-points) on 4 vCPUs (AMD EPYC).", "Together these used 24 vCPU-minutes."]}}